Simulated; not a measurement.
{"formula": "SrCu2Al5", "space_group": "Immm", "property": "Bader charges", "method": {"name": "r²SCAN, with Bader's analysis of the density", "program": "our DFT code", "known_error": "In our tests on over 100 crystals, our DFT code's and VASP's mean charges of an element differed by 0.01 e in the median, and by about 0.3 e at most, in perchlorates, where our DFT code's match a calculation with all the electrons."}, "notes": ["Sites are numbered by element in the order of the structure's list, and are given only where an element's atoms differ by 0.05 e or more.", "A Bader charge is not an oxidation state: in a salt it's usually smaller, and in an alloy it also counts how the atoms share the space.", "Our own script averages the atoms' charges, and gives any maximum of the density on a bond between two like atoms of a non-metal or metalloid to those atoms.", "Electrons between the atoms, as in an electride, count as an atom's unless the density has a maximum there."], "structure": {"cell": {"a": 4.032, "b": 7.225, "c": 9.789}, "sites": [["Sr", "2a", 0, 0, 0], ["Cu", "4j", 0.5, 0, 0.2581], ["Al", "2d", 0.5, 0, 0.5], ["Al", "8l", 0, 0.186, 0.3446]], "relaxed_in": "r²SCAN", "starting_structure": "a calculated one, made by putting other elements into a structure from the Materials Project or the Crystallography Open Database and relaxing it with the learned potential PET-OMat"}, "values": {"mean_charges_e": {"Sr": 1.33, "Cu": -2.79, "Al": 0.85}, "charges_of_unlike_sites_e": {"Al1": 0.9, "Al2": 0.84}, "mean_basin_volumes_Å3": {"Sr": 18.7, "Cu": 27.4, "Al": 13.8}}, "ground_state": {"method": "r²SCAN", "program": "our DFT code", "energy_above_hull_meV_per_atom": 0, "magnetic_order": "none"}, "run_times": {"this_property": ["Our DFT code, r²SCAN single point with Bader charges (8 atoms, 640 k-points): 31 s on 4 vCPUs (AMD EPYC)."]}}